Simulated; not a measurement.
{"material": "amorphous SiO₂", "defect": "Sb in place of Si", "method": "These results are calculated by density functional theory, in the hybrid HSE06 unless a key names another functional. The film is modelled by 6 periodic cells, with no surface, which were chosen from 12 for a low energy, a wide gap and few dangling bonds. First the learned potential PET-MAD-S 1.6 quenched them from the melt at about 80 K/ps, with springs to keep hot anions from pairing. r²SCAN then aged each by keeping whichever of over 100 local disturbances lowered it, and r²SCAN+rVV10 relaxed it to zero stress. Plain r²SCAN then relaxed its atoms once more. Each site is a random Si atom of a cell. The film only relaxes about the defect, and isn't melted or annealed with it, so an impurity that was there during growth may be bonded otherwise. Our plane-wave PAW DFT code relaxed each charge at fixed volume and spin, first in r²SCAN (500 eV) from distorted starts and from the neighbouring charges' structures, and then in HSE06 (450 eV) from the best of those, at the k-point (¼, ¼, ¼), with Γ too for the band edges. Spin–orbit coupling and zero-point motion are left out. Charged cells have Kumagai and Oba's correction, and vertical levels that of Gake et al., both in our own code, with the film's dielectric constants from perturbation theory in r²SCAN, at Γ in one to three of its cells.", "known_error": "In our tests, mostly on vacancies, H and main-group guests in oxides and nitrides, a site's thermodynamic level in HSE06 moved by 0.05 eV in VASP at the same structures (root mean square), by 0.2 in a cell four times as large, and by 0.2 with 60% more starts, which moved a mean of six sites by 0.1. Most hardly moved, and a few by 1 eV or more. Those starts moved HSE06's vertical levels by 0.4 eV, and formation energies in both HSE06 and r²SCAN by 0.2, apart from two sites in Si₃N₄. Where we compared them, HSE06's gaps of such cells lay from about 1.5 eV under measured ones (SiO₂ and AlN) to about 1 over (Nb₂O₅), so whether a level near an edge is in a real film's gap isn't settled.", "check_against_measurements": "In HSE06, eleven vertical levels in amorphous oxides were 0.9 eV from measured absorption, photoemission and detrapping energies (root mean square), which misses our bar of 0.6, though an absorption also has the attraction that these leave out. The error in a change was 1.2 eV, against 2.1 for predicting none. HSE06's thermodynamic levels in two silicate glasses failed against redox potentials in melts: under 80% of pairs were in order, and changes were worse than predicting none. A melt compensates each charge and these cells don't, and the errors follow the defect's charge, by about 1 eV for each unit.", "warnings": ["Some of these results are doubtful; see the notes after them."], "definitions": "A level is the Fermi level at which two relaxed charges are equal in energy, whatever barrier lies between them. A vertical level keeps the atoms of its first charge, and has no attraction between electron and hole. Each method's edges are its own highest filled and lowest empty levels of the same cell with nothing added. They can be tail states, and they and the film's own traps can lie on the miscoordinated atoms that a fast quench leaves. U is the level at which a charge gains an electron less that at which it loses one. It is given only at sites where every carrier is on or beside the defect, and the spin on the Sb changes in both steps with no bond between anions made or broken, so its mean needn't be the difference of the mean levels. A carrier counts as spread if under about half of it lies in a sphere of 15 atoms' volume. So small a cell can't hold a shallow, hydrogen-like state. A state with no unpaired electron is spin-restricted. Each method has its own state of each charge, which is the lowest that it found, except that one with a spread carrier has to be 0.7 eV lower to count, and one with a carrier trapped elsewhere 0.5 eV. Charges that weren't tried can be lower, as the film itself can trap further carriers. A bond is any contact within 0.45 Å of the covalent radii's sum that no third atom bridges at over 80°. Formation energies have the Fermi level at the method's own valence edge, and exchange atoms with rhombohedral Sb and Si. They leave out what the glass itself gained, where undoing the defect shows a gain. If the Sb held all the change, its formal valence would be the charge plus 4. An atom's spin or share is that in its Voronoi cell.", "charges_tried": ["+1", "0", "−1"], "site": "1 of 6", "place_angstrom": [0.92, 8.83, 3.95], "bonds_of_the_Si_that_was_there_in_r2scan": "O at 1.60, O at 1.62, O at 1.62, O at 1.62 Å", "the_host_cells_atoms_by_number_of_bonds_in_r2scan": {"O": {"2": 72}, "Si": {"4": 36}}, "structure_before_relaxing_made_from_the_r2scan_host": {"lattice_angstrom": [[11.376, -0.183, 0.083], [-0.183, 11.779, 0.377], [0.083, 0.377, 11.96]], "positions_angstrom": {"O1": [1.97, 9.82, 11.91], "O2": [2.3, 9.64, 4.19], "O3": [10.48, 2.21, 10.49], "O4": [1.3, 4.61, 3.98], "O5": [5.87, 3.27, 6.01], "O6": [4.55, 8.43, 3.78], "O7": [4.61, 11.02, 4.01], "O8": [11.03, 9.3, 10.87], "O9": [1.16, 7.24, 3.78], "O10": [1.61, 10.75, 9.49], "O11": [3.93, 6.27, 11.7], "O12": [4.97, 10.13, 6.44], "O13": [10.45, 5.49, 7.13], "O14": [9.49, 6.19, 12.12], "O15": [6.29, 6.56, 4.25], "O16": [8.74, 8.62, 4.32], "O17": [3.85, 6.69, 9.14], "O18": [0.23, 9.35, 2.57], "O19": [5.28, 1.68, 1.22], "O20": [6.49, 10.69, 10.13], "O21": [9.2, 9.83, 6.56], "O22": [8.81, 4.47, 2.39], "O23": [4.32, 10.02, 8.95], "O24": [0.41, 2.1, 4.07], "O25": [6.4, 5.69, 6.76], "O26": [2.71, 11.08, 7.15], "O27": [5.01, 6.68, 1.91], "O28": [6.47, 3.86, 8.61], "O29": [10.86, 10.85, 0.69], "O30": [0.01, 9.15, 5.22], "O31": [6.12, 5.9, 10.27], "O32": [1.33, 6.48, 8.06], "O33": [1.57, 1.25, 7.79], "O34": [4.58, 4.18, 1.63], "O35": [8.68, 10.7, 11.4], "O36": [2.53, 0.57, 12.23], "O37": [7.26, 2.81, 3.79], "O38": [0.4, 1.68, 1.44], "O39": [8.39, 0.94, 9.36], "O40": [8.34, 3.88, 6.79], "O41": [9.13, 7.06, 2.36], "O42": [0.98, 3.34, 6.29], "O43": [11.14, 4.56, 11.08], "O44": [3.51, 9.99, 1.9], "O45": [5.22, 8.38, 10.73], "O46": [10.27, 3.97, 5.01], "O47": [10.62, 11.44, 3.35], "O48": [2.98, 8.46, 7.41], "O49": [6.85, 8.41, 2.46], "O50": [8.49, 4.7, 10.19], "O51": [8.59, 6.02, 5.35], "O52": [1.84, 8.19, 9.87], "O53": [10.85, 8.11, 7.69], "O54": [10.34, 6.46, 9.56], "O55": [6.0, 0.86, 5.24], "O56": [10.48, 1.89, 7.87], "O57": [2.49, 5.82, 1.98], "O58": [6.36, 3.37, 11.1], "O59": [7.77, 2.43, 1.17], "O60": [2.82, 2.29, 1.79], "O61": [9.56, 1.97, 2.91], "O62": [0.11, 10.85, 7.28], "O63": [9.08, 9.69, 2.03], "O64": [10.58, 11.65, 9.97], "O65": [0.95, 3.55, 8.92], "O66": [7.04, 0.82, 11.59], "O67": [11.23, 5.51, 2.11], "O68": [4.67, 2.54, 3.69], "O69": [4.29, 10.86, 11.42], "O70": [7.08, 10.49, 5.05], "O71": [1.66, 2.88, 11.32], "O72": [7.17, 8.11, 6.27], "Si73": [8.43, 8.43, 2.76], "Si74": [10.99, 1.27, 2.9], "Si75": [2.52, 7.44, 8.6], "Si76": [9.83, 5.47, 10.72], "Si77": [10.29, 10.69, 11.25], "Si78": [1.83, 1.63, 0.7], "Si79": [5.08, 9.95, 10.34], "Si80": [6.75, 4.14, 7.05], "Si81": [5.96, 2.37, 4.67], "Si82": [9.43, 4.84, 6.08], "Si83": [3.73, 9.78, 3.46], "Si84": [5.6, 11.08, 5.29], "Si85": [8.33, 2.94, 2.59], "Si86": [7.11, 6.62, 5.65], "Si87": [11.09, 6.58, 8.14], "Si88": [2.96, 10.51, 0.49], "Si89": [1.41, 11.43, 8.04], "Si90": [4.35, 2.66, 2.11], "Si91": [10.75, 9.39, 6.72], "Si92": [0.4, 3.38, 10.44], "Si93": [3.75, 9.9, 7.46], "Si94": [4.8, 6.82, 10.46], "Si95": [0.4, 3.55, 4.8], "Si96": [1.25, 9.54, 10.5], "Si97": [9.98, 1.26, 9.28], "Si98": [6.57, 1.88, 0.26], "Si99": [9.66, 5.68, 1.75], "Si100": [1.19, 5.85, 2.94], "Si101": [0.66, 2.57, 7.66], "Si102": [8.03, 9.31, 5.59], "Si103": [5.67, 7.51, 3.1], "Si104": [7.53, 11.69, 10.82], "Si105": [10.56, 10.31, 2.19], "Si106": [3.94, 5.63, 1.33], "Si107": [6.88, 4.48, 10.05], "Sb108": [0.92, 8.83, 3.95]}}, "gap_in_hse06_ev": 7.56, "gap_in_r2scan_ev": 6.42, "levels": [{"charges": "+1/0", "above_valence_edge_in_hse06_ev": 3.08, "below_conduction_edge_in_hse06_ev": 4.49, "above_valence_edge_in_r2scan_ev": 2.08}, {"charges": "0/−1", "above_valence_edge_in_hse06_ev": 3.86, "below_conduction_edge_in_hse06_ev": 3.71, "above_valence_edge_in_r2scan_ev": 2.98}], "vertical_levels": [{"from_charge": "+1", "to_charge": "0", "above_valence_edge_in_hse06_ev": 5.09, "below_conduction_edge_in_hse06_ev": 2.47}, {"from_charge": "0", "to_charge": "+1", "above_valence_edge_in_hse06_ev": 1.0, "below_conduction_edge_in_hse06_ev": 6.57}, {"from_charge": "0", "to_charge": "−1", "above_valence_edge_in_hse06_ev": 5.39, "below_conduction_edge_in_hse06_ev": 2.17}, {"from_charge": "−1", "to_charge": "0", "above_valence_edge_in_hse06_ev": 2.53, "below_conduction_edge_in_hse06_ev": 5.04}], "u_by_charge_in_hse06_ev": {"0": 0.78}, "states_in_hse06": [{"charge": "+1", "unpaired_electrons": 0, "lowest_of_the_charges_tried_at_fermi_levels": "below 3.08 eV", "formation_energy_in_r2scan_ev": 4.42, "correction_included_in_hse06_ev": 0.57, "bonds_of_the_added_Sb": "O at 1.82, O at 1.85, O at 1.85, O at 1.86 Å", "unpaired_electrons_tried_in_either_method": [0], "starts": {"HSE06": 1, "r²SCAN": 7}, "largest_force_ev_per_angstrom": 0.015, "relaxed_positions_of_atoms_that_moved_over_0.15_angstrom": {"O2": [2.44, 9.92, 4.26], "O4": [1.29, 4.42, 3.88], "O7": [4.82, 11.05, 3.92], "O9": [1.37, 7.01, 3.85], "O13": [10.43, 5.64, 7.08], "O18": [0.15, 9.28, 2.37], "O24": [0.31, 1.99, 4.18], "O30": [-0.06, 9.04, 5.43], "O53": [10.84, 8.18, 7.92], "O57": [2.48, 5.67, 1.89], "Si83": [3.87, 9.87, 3.42], "Si91": [10.7, 9.42, 6.93], "Si100": [1.22, 5.67, 2.87]}}, {"charge": "0", "unpaired_electrons": 1, "carriers": "on or beside the defect", "lowest_of_the_charges_tried_at_fermi_levels": "above 3.08 eV and below 3.86 eV", "formation_energy_in_r2scan_ev": 6.5, "bonds_of_the_added_Sb": "O at 1.88, O at 1.91, O at 1.98, O at 2.01 Å", "atoms_with_most_spin": [{"atom": "Sb108", "spin": 0.41}, {"atom": "O2", "spin": 0.23, "from_the_added_atom_angstrom": 2.0, "bonds": "Si at 1.62, Sb at 2.01 Å"}, {"atom": "O9", "spin": 0.21, "from_the_added_atom_angstrom": 2.0, "bonds": "Si at 1.62, Sb at 1.98 Å"}], "unpaired_electrons_tried_in_either_method": [1], "starts": {"HSE06": 1, "r²SCAN": 10}, "largest_force_ev_per_angstrom": 0.036, "relaxed_positions_of_atoms_that_moved_over_0.15_angstrom": {"O2": [2.55, 10.32, 3.94], "O4": [1.24, 4.28, 3.81], "O6": [4.52, 8.59, 3.61], "O7": [5.08, 11.14, 3.75], "O9": [0.76, 6.84, 3.88], "O12": [4.83, 10.12, 6.14], "O15": [6.14, 6.67, 4.38], "O18": [0.33, 9.28, 2.47], "O22": [8.74, 4.36, 2.29], "O23": [4.54, 9.92, 8.71], "O24": [0.27, 1.89, 4.24], "O30": [0.12, 9.4, 5.28], "O38": [0.46, 1.53, 1.56], "O41": [9.16, 6.9, 2.47], "O44": [3.85, 10.19, 1.64], "O47": [10.52, 11.31, 3.37], "O59": [7.78, 2.25, 1.16], "O62": [0.12, 10.9, 7.44], "O63": [9.16, 9.49, 1.98], "O67": [11.19, 5.26, 1.96], "O69": [4.24, 10.93, 11.1], "O70": [7.21, 10.56, 5.22], "O71": [1.54, 2.93, 11.42], "Si74": [10.96, 1.12, 2.97], "Si79": [5.12, 9.93, 10.19], "Si83": [3.99, 10.08, 3.23], "Si88": [3.05, 10.6, 0.32], "Si95": [0.34, 3.4, 4.82], "Si100": [1.07, 5.6, 2.88], "Sb108": [1.33, 8.73, 4.0]}}, {"charge": "−1", "unpaired_electrons": 0, "carriers": "on or beside the defect", "lowest_of_the_charges_tried_at_fermi_levels": "above 3.86 eV", "formation_energy_in_r2scan_ev": 9.48, "correction_included_in_hse06_ev": 0.26, "bonds_of_the_added_Sb": "O at 1.95, O at 1.98, O at 2.10, O at 2.17 Å", "unpaired_electrons_tried_in_either_method": [0, 2], "starts": {"HSE06": 1, "r²SCAN": 19}, "largest_force_ev_per_angstrom": 0.025, "relaxed_positions_of_atoms_that_moved_over_0.15_angstrom": {"O1": [2.12, 9.84, 11.94], "O2": [2.58, 10.48, 3.73], "O4": [1.19, 4.2, 3.79], "O6": [4.61, 8.75, 3.52], "O7": [5.16, 11.24, 3.7], "O9": [0.58, 6.77, 3.82], "O12": [4.79, 10.1, 6.06], "O15": [6.13, 6.78, 4.37], "O18": [0.45, 9.22, 2.53], "O20": [6.62, 10.52, 10.14], "O22": [8.69, 4.3, 2.27], "O23": [4.68, 9.91, 8.62], "O24": [0.22, 1.83, 4.29], "O27": [4.88, 6.67, 2.04], "O30": [0.18, 9.4, 5.26], "O36": [2.59, 0.65, 12.04], "O37": [7.28, 2.63, 3.77], "O38": [0.49, 1.46, 1.62], "O41": [9.17, 6.81, 2.5], "O44": [4.04, 10.33, 1.52], "O47": [10.51, 11.24, 3.41], "O49": [6.95, 8.23, 2.36], "O57": [2.37, 5.74, 2.05], "O59": [7.79, 2.17, 1.15], "O62": [0.12, 10.91, 7.44], "O63": [9.28, 9.38, 1.98], "O64": [10.66, 11.69, 10.12], "O66": [6.93, 0.74, 11.49], "O67": [11.16, 5.11, 1.89], "O69": [4.21, 10.96, 10.96], "O70": [7.2, 10.57, 5.25], "O71": [1.48, 2.94, 11.46], "Si73": [8.52, 8.23, 2.77], "Si74": [10.97, 1.04, 3.01], "Si79": [5.13, 9.92, 10.15], "Si83": [4.02, 10.23, 3.13], "Si85": [8.33, 2.76, 2.55], "Si88": [3.11, 10.65, 0.27], "Si93": [3.8, 9.85, 7.3], "Si95": [0.3, 3.36, 4.83], "Si99": [9.61, 5.5, 1.7], "Si100": [0.98, 5.56, 2.89], "Si105": [10.71, 10.1, 2.25], "Sb108": [1.53, 8.62, 4.08]}}], "notes_on_the_results": {"warnings": ["HSE06 often shares a hole between two O in silica, as at five of our six sites of Al there, where spin resonance finds it on one."]}}